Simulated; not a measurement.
{"formula": "BaCeCuTe3", "space_group": "Cmcm", "property": "Bader charges", "method": {"name": "r²SCAN+rVV10, with Bader's analysis of the density", "program": "our DFT code", "known_error": "In our tests on over 100 crystals, our DFT code's and VASP's mean charges of an element differed by 0.01 e in the median, and by about 0.3 e at most, in perchlorates, where our DFT code's match a calculation with all the electrons."}, "notes": ["A Bader charge is not an oxidation state: in a salt it's usually smaller, and in an alloy it also counts how the atoms share the space.", "Our own script averages the atoms' charges, and gives any maximum of the density on a bond between two like atoms of a non-metal or metalloid to those atoms.", "The values leave out spin–orbit coupling.", "The remaining notes are on the crystal's structure and ground state.", "r²SCAN leaves the 4f electron of trivalent Ce at the Fermi level, which can make an insulator a metal. A partly filled 4f shell has several states in r²SCAN, and a calculation can end in one that is up to 0.1 eV per atom above the lowest.", "Beside the open 4f shell of trivalent Ce, Eu or Yb, the gap in r²SCAN+rVV10 usually opens at the 4f levels, and was 4 to 8 times too narrow in our tests on five oxides.", "r²SCAN+rVV10 can choose the wrong magnetic order, or give one to a crystal that really has none."], "caution": "The crystal's structure or ground state is in some doubt; see the notes after the results.", "values": {"mean_charges_e": {"Ba": 1.42, "Ce": 1.67, "Cu": 0.15, "Te": -1.08}, "mean_basin_volumes_Å3": {"Ba": 28.6, "Ce": 22.0, "Cu": 16.9, "Te": 42.7}}, "structure": {"cell": {"a": 4.503, "b": 14.785, "c": 11.756}, "sites": [["Ba", "4c", 0, 0.2527, 0.25], ["Ce", "4a", 0, 0, 0], ["Cu", "4c", 0, 0.5338, 0.25], ["Te", "4c", 0, 0.931, 0.25], ["Te", "8f", 0, 0.359, 0.5699]], "relaxed_in": "r²SCAN+rVV10", "starting_structure": "a calculated one from the Open Quantum Materials Database"}, "ground_state": {"method": "r²SCAN+rVV10", "program": "our DFT code", "energy_above_hull_meV_per_atom": 0, "magnetic_order": "antiferromagnetic", "kind_of_order_is_decided_in_this_method": false}, "notes_on_the_results": {"notes": ["The remaining notes are on the crystal's structure and ground state.", "The magnetic order is undecided, since the states that were compared may fill their orbitals differently."]}, "run_times": {"this_property": ["Our DFT code, r²SCAN+rVV10 single point with Bader charges (12 atoms, 120 k-points, spin-polarised): 80 s on 16 vCPUs (AMD EPYC)."]}}